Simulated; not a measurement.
{"formula": "Sr2TiO(PO4)2", "space_group": "Cc", "property": "point defect", "of": {"defect": "Cl on O's site", "site": ["O", "4a", 0.0017, 0.2075, 0.0037]}, "method": {"name": "HSE06 supercell at one k-point, with the atoms held where r²SCAN left them after a search in PBEsol, and corrected for its size", "program": "VASP 6.6.1, with our DFT code for the band gap and the permittivities, and pydefect 0.10.1 for the correction"}, "notes": ["Only the nearest neighbours are listed, so longer bonds may be left out.", "In such a compound of Ti, HSE06's gap may be too wide as well as too narrow, and the levels' depths err with it.", "The remaining notes are on the crystal's structure and ground state.", "In a wide-gap oxide of Ti, V, Nb, Ta, Mo or W, the gap in r²SCAN is typically 0 to 15% below the measured edge of absorption, by our tests."], "caution": "Some of these results are doubtful; see the notes after them.", "structure": {"cell": {"a": 7.376, "b": 15.866, "c": 6.767, "beta": 120.54}, "sites": [["Sr", "4a", -0.0018, 0.0444, -0.0021], ["Sr", "4a", 0, 0.3758, 0.5], ["Ti", "4a", 0.2342, 0.2474, 0.2357], ["P", "4a", -0.0007, 0.1626, 0.5003], ["P", "4a", -0.0006, 0.4236, 0.0001], ["O", "4a", 0.0017, 0.2075, 0.0037], ["O", "4a", 0.11, 0.1068, 0.7135], ["O", "4a", 0.1219, 0.3643, 0.214], ["O", "4a", 0.1563, 0.2224, 0.4769], ["O", "4a", 0.1628, 0.4769, 0.9858], ["O", "4a", 0.3371, 0.0233, 0.5168], ["O", "4a", 0.3433, 0.2771, 0.0221], ["O", "4a", 0.3774, 0.1349, 0.2853], ["O", "4a", 0.3889, 0.3935, 0.7876]], "relaxed_in": "r²SCAN", "starting_structure": "a calculated one from the Materials Project"}, "values": {"host_band_gap_eV": 4.54, "stable_charges": [1, 0], "further_charges_may_be_stable": true, "transition_levels": [{"charges": "+1/0", "above_valence_band_eV": 3.65, "below_conduction_band_eV": 0.89}]}, "ground_state": {"method": "r²SCAN", "program": "our DFT code", "energy_above_hull_meV_per_atom": 0, "magnetic_order": "none"}, "notes_on_the_results": {"notes": ["Charges from +1 to −1 were calculated, in a supercell of 84 atoms whose images lie 9.8 Å apart. There, at one mean-value k-point, away from Γ, VASP relaxed twelve defect structures with PBEsol, and then, with r²SCAN, the best at each charge that the defect held. A relaxation stops, often at its first step in the second functional, once it is predicted to gain under 4 meV more in the first or 8 meV in the second, and that gain is counted. One that runs out of steps may have up to 50 meV left. The size correction (after Kumagai and Oba) uses a static permittivity of 12 to 22 by axis. Of three sites it is on the one that is lowest at a charge of +1, by 0.47 and 1.53 eV in PBEsol. Its other charges were started only there, and on another site its levels may differ. Of the nine sites that O has, only three were calculated.", "VASP then ran HSE06 on two of the defect's structures and on the perfect cell, with the atoms held. Those are the states that were stable in r²SCAN or might become so, and the hybrid hasn't tested any other charge. The valence-band top is the perfect cell's highest level, moved by r²SCAN's step from its k-point to the true top, and the gap of 4.5 eV is HSE06's by our DFT code.", "As the Fermi level rises through the gap, the defect's charge goes from +1 to 0. (+1/0) lies 3.65 eV above the valence-band top and 0.89 eV below the conduction-band bottom. No negative state was found to be stable in the gap (but no starting structure put a second electron into the first one's distortion).", "Counting from the valence-band top, the study from r²SCAN's energies, in the same gap, has (+1/0) at 3.49 eV. That study's energy at a charge of 0 isn't plain r²SCAN's, whose self-interaction tends to spread a carrier. The trapped electron's energy is taken from its orbital, as calculated in the same structure without that carrier.", "At a charge of +1, it has 2 Ti at 2.32 Å, 1 Sr at 2.69 Å and 2 O at 2.79 Å, where O had 2 Ti at 1.75 to 2.01 Å, 1 Sr at 2.59 Å and 2 O at 2.70 to 2.72 Å. At a charge of 0, with one unpaired electron and 93% of the atoms' spin on one Ti, it has 2 Ti at 2.32 Å, 1 Sr at 2.69 Å and 1 O at 2.80 Å, where O had 2 Ti at 1.75 to 2.01 Å, 1 Sr at 2.59 Å and 1 O at 2.72 Å.", "At a charge of +1, HSE06 leaves a force of 1.1 eV/Å, net of any in the perfect cell, on an atom, so that state might gain up to some tenths of an eV by relaxing. With self-interaction taken out, the study in r²SCAN traps an electron 1.05 eV from the conduction-band bottom, at a charge of 0. Methods can differ by half an eV or more on such a carrier, even on one structure.", "At a charge of −1 the extra electrons spread widely from each of the search's usual starting structures that settled in PBEsol, whose conduction band lies too low. So four distorted starting structures were relaxed again at a k-point where that band lies 0.07 eV higher. None gave a settled structure with those electrons localised in the gap. A DX centre isn't ruled out."], "on_the_method": {"known_error": "Twenty donors' levels were 0.13 eV from measured ones on average, but the eight deeper than 0.1 eV were 0.3 off and the worst 1.2."}}, "run_times": {"this_property": ["Our DFT code, r²SCAN single point (28 atoms, 36 k-points): 34 s on 4 vCPUs (Intel Xeon).", "Our DFT code, r²SCAN single point (28 atoms, 120 k-points): 10 s on 16 vCPUs (AMD EPYC).", "Our DFT code, HSE06 single point with band energies (28 atoms, 20 k-points, bands at 1 k-point): 56 s on 16 vCPUs (AMD EPYC).", "Our DFT code, r²SCAN single point with band energies (28 atoms, 60 k-points, bands at 4 k-points): 17 s on 16 vCPUs (Intel Xeon).", "Our DFT code, r²SCAN DFPT Γ-point phonons, permittivity and Born charges with their ground state (28 atoms, 36 k-points, further k-points of its own for the field's response): 4.5 min on 16 vCPUs (Intel Xeon).", "pydefect, finite-size charge corrections, 15 runs: 2 to 6 s each on 4 vCPUs (AMD EPYC), summing to 41 s.", "Its runs, timed or not, include those on the perfect crystal, and the semilocal search for the defect's structures."]}}